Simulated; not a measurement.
{"formula": "PbLaO", "space_group": "P4/nmm", "property": "relaxed structure and formation energy", "method": {"name": "r²SCAN", "program": "our DFT code", "known_error": "On oxides and halides in our tests, it missed measured formation enthalpies by 0.07 eV per atom and volumes by 1% on average. Its competing phases and elements may have used any of our builds. Put on one zero, their energies agreed within 0.13 meV per atom in nine of ten, but about one magnetic run in fifty ended in another state."}, "notes": ["A learned potential took the relaxation's first steps, and DFT finished it. No distortion of lower symmetry was looked for, except any that an order of spins or orbitals brings, so the crystal may be unstable against one.", "The values with spin–orbit coupling rest on a further run, with no atom moved. All the others leave it out. In our tests on six compounds, our DFT code and VASP differed by 0.01 eV per atom on average in the coupling's effect on the formation energy.", "The hull is built from a list of measured and predicted phases of these elements, in the same method. Most of those were relaxed by a learned potential and then loosely by DFT, which in a few left the potential's cell as it was.", "Without spin–orbit coupling, which lowers free atoms of Tl, Pb, Bi and Po, the cohesive energy is too high.", "The states at the Fermi level are averaged over about 0.1 eV.", "The formation energy is relative to fcc Pb, double hcp La and O₂ molecules.", "Our list of phases has no other structure of this formula, so none was compared."], "structure": {"origin_choice": 2, "cell": {"a": 4.158, "c": 8.417}, "sites": [["Pb", "2c", 0.25, 0.25, 0.421], ["La", "2c", 0.25, 0.25, 0.8608], ["O", "2a", 0.75, 0.25, 0]], "relaxed_in": "r²SCAN", "before_relaxation": {"source": "a calculated one from the Alexandria database", "space_group": "P4/nmm", "origin_choice": 2, "cell": {"a": 4.175, "c": 8.485}, "sites": [["Pb", "2c", 0.25, 0.25, 0.4183], ["La", "2c", 0.25, 0.25, 0.8623], ["O", "2a", 0.75, 0.25, 0]]}}, "values": {"formation_energy_eV_per_atom": -2.348, "energy_above_hull_meV_per_atom": 0, "cohesive_energy_eV_per_atom": 5.54, "band_gap_eV": 0.0, "states_at_fermi_level_per_eV_per_atom": 0.21, "unenhanced_sommerfeld_coefficient_mJ_per_K2_per_mol_of_atoms": 0.5, "density_g_per_cm3": 8.26, "volume_Å3_per_atom": 24.26, "magnetic_order": "none", "formation_energy_with_spin_orbit_eV_per_atom": -2.367, "band_gap_with_spin_orbit_eV": 0.0, "states_at_fermi_level_with_spin_orbit_per_eV_per_atom": 0.26, "dimensions_of_bonding": 3, "is_polar": false, "nearest_neighbours_Å": {"La–O": 2.39, "Pb–Pb": 3.23}, "neighbours": {"Pb": "4 Pb at 3.23 Å and 5 La (1 at 3.70 and 4 at 3.78 Å)", "La": "4 O at 2.39 Å, 5 Pb (1 at 3.70 and 4 at 3.78 Å) and 4 La at 3.76 Å", "O": "4 La at 2.39 Å [OLa₄ tetrahedron, angles 104 to 121°]"}, "lowest_mixture_of_other_formulas": [{"formula": "PbLa2O2", "space_group": "I4/mmm", "share_of_atoms": 0.833, "formation_energy_eV_per_atom": -2.76, "structure_is_from": "Alexandria"}, {"formula": "Pb", "share_of_atoms": 0.167}], "energy_above_that_mixture_meV_per_atom": -48}, "notes_on_the_results": {"notes": ["Through its 4 O, La shares edges with 4 La, and corners with 4 La (La–O–La 121°). That count leaves out Pb.", "The relaxed crystal is itself among the listed phases, one from Alexandria.", "No lower state came from starting with parallel spins. The first, coarse run had moments, which died in the relaxation."]}, "run_times": {"relaxation_and_ground_state": ["The learned potential PET-MAD, first guess at the structure, which DFT may not use (6 atoms): 13 s on 4 vCPUs (Intel Xeon).", "Our DFT code, r²SCAN single point, 5 runs (6 atoms): from 7 s (216 k-points, light settings) to 15 s (576 k-points) on 4 vCPUs (Intel Xeon), summing to 60 s.", "Our DFT code, r²SCAN relaxation, 2 runs (6 atoms, 294 k-points, spin-polarised, 5 steps): 5 to 12 s each on 16 vCPUs.", "Our DFT code, r²SCAN single point with band energies (6 atoms, 294 k-points, bands at 160 k-points): 18 s on 4 vCPUs (Intel Xeon).", "Our DFT code, r²SCAN single point with density of states (6 atoms, 128 k-points, 1,024-point k-mesh for the density of states): 14 s on 4 vCPUs (Intel Xeon).", "Our DFT code, r²SCAN+SOC single point with density of states (6 atoms, 128 k-points, 1,024-point k-mesh for the density of states): 22 s on 16 vCPUs (Intel Xeon).", "Together these used 17 vCPU-minutes."]}}